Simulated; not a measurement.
{"formula": "SrFe2Si2", "space_group": "Fddd", "property": "plasma frequency and Fermi velocity", "method": {"name": "r²SCAN", "program": "The DFT code and BoltzTraP2 26.3.1", "known_error": "In our tests on 28 metals, its plasma frequencies missed the measured ones by 13% in the median and were mostly too high, most of all in the magnets Fe and FeSn, at 1.7 and 2.6 times the measured."}, "notes": ["BoltzTraP2 interpolated the bands from 1323 irreducible k-points. The sums over the Fermi surface are at 300 K, without spin–orbit coupling. The plasma frequency is Drude's, unscreened. All electrons are taken to have one mean free path λ, which isn't calculated. Correlations that make electrons heavier are left out.", "These are the figures of the magnetic order that is given, and can change much with that order.", "The remaining notes are on the crystal's structure and ground state.", "r²SCAN puts the magnetic metals Cr, Fe and Co too low in energy beside many of their compounds, so one that has been made can seem unstable, most of all where that element is among its competing phases.", "r²SCAN can give a metal moments that are too large, or that the real one lacks, and can choose the wrong order."], "caution": "The crystal's structure or ground state is in some doubt; see the notes after the results.", "values": {"plasma_frequency_eV": 1.52, "rms_fermi_velocity_1e5_m_per_s": 1.93, "resistivity_times_mean_free_path_1e-16_ohm_m2": 43.4, "lowest_plasma_frequency_eV": 1.0, "highest_plasma_frequency_eV": 1.95, "resistivity_times_mean_free_path_along_best_axis_1e-16_ohm_m2": 27.3, "resistivity_times_mean_free_path_along_worst_axis_1e-16_ohm_m2": 95.3}, "structure": {"origin_choice": 2, "cell": {"a": 5.971, "b": 9.968, "c": 12.102}, "sites": [["Sr", "8a", 0.125, 0.125, 0.125], ["Fe", "16g", 0.125, 0.125, 0.508], ["Si", "16f", 0.125, 0.4434, 0.125]], "relaxed_in": "r²SCAN", "starting_structure": "a calculated one from the Alexandria database"}, "ground_state": {"method": "r²SCAN", "program": "dft", "energy_above_hull_meV_per_atom": 149, "magnetic_order": "antiferromagnetic"}, "notes_on_the_results": {"notes": ["The plasma frequency is 1.95 eV along b, 1.46 along c and 1.00 along a, with a root mean square of 1.52. On their own k-mesh, these sums have 0.43 states per eV and atom at the Fermi level.", "The resistivity times λ is 27.3 × 10⁻¹⁶ Ω m² along b, 45.6 along c and 95.3 along a, with a harmonic mean of 43.4.", "The remaining notes are on the crystal's structure and ground state.", "Another structure of this formula, one built by analogy with a form of SrCo₂Si₂, in space group I4/mmm, lies 46 meV per atom below the crystal."]}, "run_times": {"this_property": ["r²SCAN single point with band energies, 8 runs (10 atoms, 500 k-points, spin-polarised): from 30 s (bands at 79 k-points) to 64 s (bands at 662 k-points) on 16 vCPUs, summing to 6.0 min.", "BoltzTraP2, band interpolation and Boltzmann transport, 4 runs (10 atoms, 10 bands): from 4 s (79 irreducible k-points) to 14 s (1,323 irreducible k-points) on 4 vCPUs (AMD EPYC), summing to 28 s.", "Together these used 99 vCPU-minutes."]}}